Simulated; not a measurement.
{"formula": "Mg5VO6", "space_group": "C2/m", "property": "altermagnetism and spin splitting", "method": {"name": "r²SCAN+U (U = 1 eV on V)", "program": "dft", "known_error": "Its classing of a given order agreed with a second analysis for all 137 antiferromagnets in our tests, so it is as sure as the calculated order and structure."}, "notes": ["These values belong to the calculated collinear order, which may well not be the real one, and another order would have others.", "The remaining notes are on the crystal's structure and ground state.", "In our tests on oxides, the gap in r²SCAN with a U missed measured ones by 0.5 eV on average, and was about as often too wide as too narrow.", "r²SCAN+U can choose the wrong magnetic order, or give one to a crystal that really has none."], "caution": "The crystal's structure or ground state is in some doubt; see the notes after the results.", "values": {"is_altermagnet": false, "largest_spin_moment_within_a_sphere_μB": 2.24}, "structure": {"cell": {"a": 5.18, "b": 8.975, "c": 5.178, "beta": 109.46}, "sites": [["Mg", "2a", 0, 0, 0], ["Mg", "4g", 0, 0.3336, 0], ["Mg", "4h", 0, 0.1669, 0.5], ["V", "2d", 0, 0.5, 0.5], ["O", "4i", 0.2454, 0, 0.755], ["O", "8j", 0.2457, 0.1698, 0.2471]], "relaxed_in": "r²SCAN+U (U = 1 eV on V)", "starting_structure": "a calculated one from the Alexandria database"}, "ground_state": {"method": "r²SCAN+U", "program": "dft", "energy_above_hull_meV_per_atom": 10, "magnetic_order": "antiferromagnetic"}, "notes_on_the_results": {"notes": ["In the calculated order, spins are opposed in 3/4 of the V–V pairs at 5.18 Å and in all at 5.98 Å. The real crystal's pattern can be another.", "It isn't an altermagnet, since a translation takes one spin's atoms to the other's, which makes the two spins' bands the same at every k-point. None of the orders that were searched is one.", "The remaining notes are on the crystal's structure and ground state.", "The lowest calculated mixture of competing phases rests on the fitted energy of V, with which that metal's compounds are usually off by 0.1 eV for each of its atoms, and seldom by over 0.3. Alloys and other metal-rich compounds of V are left out in r²SCAN+U, and one of them might lower the mixture."]}}